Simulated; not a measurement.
{"formula": "Mg30FeNbO32", "space_group": "P4/mmm", "property": "band gap", "method": {"name": "HSE06, without phonons or spin–orbit coupling", "program": "dft", "known_error": "In our tests on 44 magnetic insulators of 3d metals, HSE06 missed the measured gap, mostly an edge of absorption, by 0.7 eV on average, and was usually too wide."}, "notes": ["Whether the gap is direct is left open, since the calculated cell is nearly 32 copies of a smaller one, whose bands it folds together.", "An atomic sphere holds only a third to three quarters of a 4d or 5d ion's spin.", "The remaining notes are on the crystal's structure and ground state.", "r²SCAN+U can choose the wrong magnetic order, or give one to a crystal that really has none."], "caution": "Some of these results are doubtful; see the notes after them.", "structure": {"cell": {"a": 8.452, "c": 8.464}, "sites": [["Mg", "1a", 0, 0, 0], ["Mg", "1c", 0.5, 0.5, 0], ["Mg", "2e", 0, 0.5, 0.5], ["Mg", "2f", 0, 0.5, 0], ["Mg", "4j", 0.2498, 0.2498, 0], ["Mg", "4k", 0.2486, 0.2486, 0.5], ["Mg", "8s", 0.2497, 0, 0.2492], ["Mg", "8t", 0.2479, 0.5, 0.2479], ["Fe", "1b", 0, 0, 0.5], ["Nb", "1d", 0.5, 0.5, 0.5], ["O", "2g", 0, 0, 0.243], ["O", "2h", 0.5, 0.5, 0.2376], ["O", "4i", 0, 0.5, 0.2481], ["O", "4l", 0.2505, 0, 0], ["O", "4m", 0.252, 0, 0.5], ["O", "4n", 0.2486, 0.5, 0], ["O", "4o", 0.2378, 0.5, 0.5], ["O", "8r", 0.25, 0.25, 0.2505]], "relaxed_in": "r²SCAN+U (U = 2.5 eV on Fe)", "starting_structure": "a calculated one from the Alexandria database"}, "values": {"band_gap_eV": 2.13, "gap_type": null, "least_direct_gap_eV": null, "sizes_of_the_largest_moments_within_atomic_spheres_μB": {"Fe": 3.46, "Nb": 1.44}}, "ground_state": {"method": "r²SCAN+U", "program": "dft", "energy_above_hull_meV_per_atom": 70, "band_gap_eV": 1.25, "magnetic_order": "ferrimagnetic", "kind_of_order_is_decided_in_this_method": false}, "notes_on_the_results": {"notes": ["HSE06 can hold up moments and open a false gap in a compound of a 4d or 5d metal that is really a metal, as many ruthenates and molybdates are.", "The remaining notes are on the crystal's structure and ground state.", "The lowest calculated mixture of competing phases rests on the fitted energy of Fe, with which that metal's compounds are usually off by 0.1 eV for each of its atoms, and seldom by over 0.3. Alloys and other metal-rich compounds of Fe are left out in r²SCAN+U, and one of them might lower the mixture.", "The magnetic order is undecided, since the lowest states are too close to rank with confidence."]}, "run_times": {"this_property": ["HSE06 single point with band energies (64 atoms, 8 k-points, bands at 2 k-points, spin-polarised): 81 s on 32 vCPUs (Intel Xeon)."]}}